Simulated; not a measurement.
{"formula": "ScCo3Al2", "space_group": "P-3m1", "property": "electric field gradients and quadrupole couplings", "method": {"name": "r²SCAN", "program": "dft", "known_error": "In our tests on 74 crystals, none a known magnet or with a U, 83 quadrupole couplings lay typically 10% from the measured ones, but small ones can be far off, and in four salts with nearly degenerate d orbitals Fe's Mössbauer splittings were mostly 1.6 to 3 times too large."}, "notes": ["The gradients are for atoms at rest. Vzz is the tensor's principal value of largest size. A coupling is the size of eQVzz/h, for the isotope's tabulated quadrupole moment Q (Stone, IAEA, INDC(NDS)-0833, 2021). A site's number counts its element's sites in the structure's order.", "The gradients are those of the magnetic state, whose order, uneven filling of the orbitals or slight distortion can give a site a gradient or an asymmetry that the structure's symmetry forbids. Where it makes a site's atoms differ, the largest is given. An NQR line leaves out the hyperfine field of that order, which would split it.", "The remaining notes are on the crystal's structure and ground state.", "r²SCAN puts the magnetic metals Cr, Fe and Co too low in energy beside many of their compounds, so one that has been made can seem unstable, most of all where that element is among its competing phases."], "caution": "Some of these results are doubtful; see the notes after them.", "values": {"sites": {"Sc": {"Vzz_1e21_V_per_m2": 0.41, "asymmetry": 0.85, "isotope": "45Sc", "quadrupole_coupling_size_MHz": 2.19, "highest_NQR_line_MHz": 0.434}, "Co1": {"Vzz_1e21_V_per_m2": 0.36, "asymmetry": 0.74, "isotope": "59Co", "quadrupole_coupling_size_MHz": 3.62, "highest_NQR_line_MHz": 0.73}, "Co2": {"Vzz_1e21_V_per_m2": -0.58, "asymmetry": 0.87, "isotope": "59Co", "quadrupole_coupling_size_MHz": 5.92, "highest_NQR_line_MHz": 1.17}, "Co3": {"Vzz_1e21_V_per_m2": -0.36, "asymmetry": 0.26, "isotope": "59Co", "quadrupole_coupling_size_MHz": 3.65, "highest_NQR_line_MHz": 0.777}, "Al1": {"Vzz_1e21_V_per_m2": 0.57, "asymmetry": 0.52, "Vzz_axis": "at 64° to its shortest bond (to Co)", "isotope": "27Al", "quadrupole_coupling_size_MHz": 2.01, "highest_NQR_line_MHz": 0.574}, "Al2": {"Vzz_1e21_V_per_m2": -0.36, "asymmetry": 0.4, "Vzz_axis": "towards a neighbouring Co", "isotope": "27Al", "quadrupole_coupling_size_MHz": 1.28, "highest_NQR_line_MHz": 0.373}, "Al3": {"Vzz_1e21_V_per_m2": -0.25, "asymmetry": 0.82, "Vzz_axis": "at 20° to its shortest bond (to Co)", "isotope": "27Al", "quadrupole_coupling_size_MHz": 0.88, "highest_NQR_line_MHz": 0.24}}}, "structure": {"cell": {"a": 4.137, "c": 10.18}, "sites": [["Sc", "2d", "1/3", "2/3", 0.1695], ["Co", "2c", 0, 0, 0.2613], ["Co", "2d", "1/3", "2/3", 0.4231], ["Co", "2d", "1/3", "2/3", 0.9145], ["Al", "1a", 0, 0, 0], ["Al", "1b", 0, 0, 0.5], ["Al", "2d", "1/3", "2/3", 0.6616]], "relaxed_in": "r²SCAN", "starting_structure": "a calculated one from the Alexandria database"}, "ground_state": {"method": "r²SCAN", "program": "dft", "energy_above_hull_meV_per_atom": 21, "magnetic_order": "antiferromagnetic"}, "notes_on_the_results": {"notes": ["By Löwdin's projections, Al1's p orbital along the axis of Vzz holds 0.88 electrons, and the two across it 0.90 each on average; Al2's p orbital along the axis of Vzz holds 0.82 electrons, and the two across it 0.81 each on average; Al3's p orbital along the axis of Vzz holds 0.87 electrons, and the two across it 0.85 each on average. These counts move charge from anions to cations, so they compare only between sites with like neighbours, and to about 0.03 electron. In our tests an imbalance of under 0.2 electron followed the gradient poorly.", "At Sc, Co1, Co2 and Co3, a coarser mesh of k-points may change the gradient by up to a quarter, or by 0.04 × 10²¹ V/m² where it is small.", "Where the asymmetry is near 1, Vzz's sign and axis say little.", "The remaining notes are on the crystal's structure and ground state.", "Only some starts reach its moments, and DFT often gives such a metal moments that the real one lacks, so this one's may not be real.", "In its magnetic order, a distortion strains the crystal by up to 1.0%, which is averaged out in the structure that is given."]}, "run_times": {"this_property": ["r²SCAN single point with electric field gradients, 2 runs (24 atoms, spin-polarised): 1.8 min (288 k-points) and 3.1 min (630 k-points) on 16 vCPUs (AMD EPYC).", "r²SCAN single point (24 atoms, 288 k-points, spin-polarised): 2.2 min on 16 vCPUs (AMD EPYC).", "Together these used 1.9 vCPU-hours."]}}